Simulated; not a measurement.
{"formula": "SrZrO3", "space_group": "Pnma", "property": "point defect", "of": {"defect": "Sr vacancy"}, "method": {"name": "r²SCAN supercell at one k-point, searched from several starting structures in PBEsol, corrected for its size, and set against HSE06's band edges, with the energies of the states that are stable or nearly so from a larger supercell of 200 atoms", "program": "VASP 6.6.1, with our DFT code for the band edges and the permittivity, and pydefect 0.10.1 for the correction", "known_error": "This sort of defect wasn't checked systematically, but donors' levels deeper than 0.1 eV were 0.4 eV from measured ones on average, and anion vacancies' 0.6 eV, and localised holes were up to 0.8 eV too deep; formation energies were 0.5 eV off for Schottky and Frenkel pairs, nearly all in halides, and a like calculation of neutral oxygen vacancies was 0.8 eV off; those tests had no larger supercell."}, "notes": ["Charges from +2 to −2 were calculated, in a supercell of 80 atoms whose images lie 11.6 Å apart. There, at one mean-value k-point, away from Γ, VASP relaxed 43 defect structures with PBEsol, and then, with r²SCAN, the best at each charge that the defect held. A relaxation stops, often at its first step in the second functional, once it is predicted to gain under 4 meV more in the first or 8 meV in the second, and that gain is counted. One that runs out of steps may have up to 50 meV left. The size correction (after Kumagai and Oba) uses a static permittivity of 33 to 38 by axis.", "At a charge of 0 or above, the vacancy's holes can bond the anions around it in many ways. So further starting structures brought those anions together, or moved one towards the empty site. The most promising new structures, if any, were also relaxed in r²SCAN, and count where it finds them clearly lower. A still lower one isn't ruled out.", "The remaining notes are on the crystal's structure and ground state.", "The gap in r²SCAN is typically 20 to 30% too narrow, by our tests."], "caution": "Some of these results are doubtful; see the notes after them.", "structure": {"cell": {"a": 5.839, "b": 8.209, "c": 5.794}, "sites": [["Sr", "4c", 0.0303, 0.25, 0.4933], ["Zr", "4a", 0, 0, 0], ["O", "4c", 0.4814, 0.25, 0.5744], ["O", "8d", 0.2147, 0.5393, 0.7145]], "relaxed_in": "r²SCAN", "starting_structure": "a measured one from the Crystallography Open Database"}, "values": {"host_band_gap_eV": 5.31, "stable_charges": [2, -1, -2], "further_charges_may_be_stable": true, "transition_levels": [{"charges": "+2/-1", "above_valence_band_eV": 0.73, "below_conduction_band_eV": 4.58}, {"charges": "-1/-2", "above_valence_band_eV": 1.02, "below_conduction_band_eV": 4.29, "kind": "hole localised at the defect"}], "formation_energy_with_fermi_level_at_valence_band_top_eV": {"+2": 2.67, "+1": 3.73, "0": 4.32, "-1": 4.86, "-2": 5.88}, "formation_energy_with_fermi_level_in_mid_gap_eV": 0.57, "growth_for_these_energies": {"favours_the_defect": "most", "chemical_potentials_from_elements_at_0_K_eV": {"Sr": -5.61}, "in_equilibrium_with": ["O₂ gas at 1000 K and 1 bar", "solid Sr₂Zr₇O₁₆ from the Materials Project"]}, "opposite_growth": {"chemical_potentials_from_elements_at_0_K_eV": {"Sr": 0.0}, "in_equilibrium_with": ["elemental Sr"], "adds_to_formation_energy_eV": 5.61}, "unpaired_electrons": {"+2": 0, "-1": 1, "-2": 0}, "capture_of_a_carrier": {"charge_before": 2, "captures": "electron", "zero_phonon_line_eV": 4.25, "relaxation_energy_eV": 3.29, "mean_phonon_energy_meV": null, "huang_rhys_factor": null, "classical_barrier_to_nonradiative_capture_eV": null, "emission_peak_if_radiative_eV": null, "emission_width_at_300_K_eV": null}}, "ground_state": {"method": "r²SCAN", "program": "our DFT code", "energy_above_hull_meV_per_atom": 0, "magnetic_order": "none"}, "notes_on_the_results": {"notes": ["Aligned by the mean electrostatic potential, HSE06's valence-band top lies 0.74 eV below r²SCAN's, and its conduction-band bottom 0.29 eV above r²SCAN's, whose gap is 4.28 eV with the supercell's settings. Unless it is said below, a deep level stays put while those edges move, so its depth changes by that edge's shift.", "With r²SCAN, VASP also relaxed the states that are stable or nearly so in a larger supercell, of 200 atoms whose images lie 15.4 Å apart, and corrected them likewise. That changed their energies by +0.16 eV at +2, −0.02 eV at +1, +0.07 eV at 0, +0.01 eV at −1 with the hole trapped and −0.04 eV at −2. The results include those changes, while the structures, the relaxation that follows a capture and any other state's energy are the first cell's. Counting from the valence-band top, the first cell alone gave (+2/−1) at 0.78 eV; (−1/−2) at 1.08 eV.", "The level (+2/−1) takes more than one electron at once (negative U), and there the charge +1 lies 0.33 eV higher and 0 lies 0.19 eV higher. At the level (−1/−2) the hole is localised on a single O (one with 3 Sr and 2 Zr neighbours). Its energy is taken from the orbital that it empties, in the distorted cell with that orbital filled, since r²SCAN would spread it out, and moves with the valence-band top from r²SCAN to HSE06.", "At a charge of −2, its 8 nearest O (at first 2.52 to 2.91 Å away) move about 0.2 Å outwards. At a charge of +2, one O atom nearby moves 2.0 Å, and then has 2 O at 1.47 Å. At a charge of −1 the defect has the localised hole. 75% of its orbital is on one O. The O's 2 bonds to Zr, of 2.05 Å, lengthen by 0.16 Å, and its 3 bonds to Sr, of 2.64 to 3.22 Å, lengthen by between 0.00 and 0.20 Å.", "At a charge of 0 it or the atoms near it can rearrange, but the best such structure that was found misses being stable by 0.19 eV where it comes nearest: one O atom nearby moves 2.2 Å, and then has 1 O at 1.51 Å.", "At a charge of +2 the defect can capture an electron from the conduction-band bottom, which frees 4.25 eV. The atoms then rearrange, by 14.0 amu^½ Å in mass-weighted distance, and give 3.29 eV to phonons, so the emission peaks at 0.96 eV. Of that relaxation, 0.37 eV is the correction for the cell's size, mostly for the ions' polarisation beyond it. The motion and its forces are only those within the cell. An atom moves by 1.5 Å or more, so that distance is too long if a like site lies nearer. By the forces that set off that motion, the phonons' mean energy is 52 meV, and so the Huang–Rhys factor is 63. That makes the band 0.98 eV wide at half its height in the cold, and 1.12 eV at 300 K. The two states' parabolas cross 0.07 eV up, which is the classical barrier to capture without light. Any error in HSE06's gap passes into these energies. This capture is at the level (+2/+1), 1.06 eV above the valence-band top and 4.25 eV below the conduction-band bottom. That isn't among the levels above, since the state at a charge of +1 misses being stable by 0.33 eV where it comes nearest. In that state, with one unpaired electron and 85% of the atoms' spin on two O, one O atom nearby moves 1.4 Å towards the site, and then has 1 O at 1.36 Å. One pair of parabolas doesn't describe so long a move, so the phonons' energy, the Huang–Rhys factor and the barrier can't be trusted. By these energies so much of what the capture frees goes to phonons that it would hardly give light, so its peak and width are only for information. In our tests in GaN, this method's emission peaks were 0.15 to 0.9 eV too low.", "With the Fermi level at the valence-band top, Zr on Sr's site and a distant vacancy of Zr together cost 3.9 eV less, so there this vacancy may turn into such a pair. By this method a hole also traps itself in the perfect crystal, by 0.58 eV, so no more than the rest of its depth binds it to the defect.", "O₂ is taken as no richer than at 1000 K and 1 bar, and all else is at 0 K. With the Fermi level less than 2.37 eV below the conduction-band bottom its energy is below zero, so it would form until it had pushed the Fermi level back.", "Only the nearest neighbours are listed, so longer bonds may be left out. HSE06 often makes so wide a gap too narrow, by a few tenths of an eV or, in the widest, by over 2 eV, so levels may lie further from one edge or both than is given, and one just inside the true gap may be missed. The edges' error also passes into the formation energies of charged states, and of those with a shallow or localised carrier."]}, "run_times": {"this_property": ["Our DFT code, r²SCAN single point (20 atoms, 36 k-points): 6 s on 4 vCPUs (Intel Xeon 6975P-C).", "Our DFT code, HSE06 single point with band energies (20 atoms, 24 k-points, bands at 7 k-points): 3.4 min on 16 vCPUs (Intel Xeon).", "Our DFT code, r²SCAN single point with band energies (20 atoms, 64 k-points, bands at 4 k-points): 8 s on 4 vCPUs (AMD EPYC 9R45).", "Our DFT code, r²SCAN DFPT Γ-point phonons, permittivity and Born charges with their ground state (20 atoms, 36 k-points, further k-points of its own for the field's response): 36 s on 16 vCPUs (Intel Xeon).", "pydefect, finite-size charge corrections, 48 runs: 2 to 5 s each on 4 vCPUs, summing to 1.8 min.", "Its runs, timed or not, include those on the perfect crystal, and any on an element, but not those behind its hull of competing phases."]}}